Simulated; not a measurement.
{"formula": "CaLa6In5", "space_group": "Immm", "property": "electric field gradients and quadrupole couplings", "method": {"name": "r²SCAN", "program": "dft", "known_error": "In our tests on 74 crystals, 83 quadrupole couplings of various elements lay typically 10% from the measured ones, and within 25% four times in five, though small ones can be far off."}, "notes": ["The gradients are for atoms at rest. Vzz is the tensor's principal value of largest size. A coupling is the size of eQVzz/h, for the isotope's tabulated quadrupole moment Q (Stone, IAEA, INDC(NDS)-0833, 2021). A site's number counts its element's sites in the structure's order.", "Spin–orbit coupling is left out, which can move the gradients at and beside In. In our tests it moved some heavy elements' by next to nothing, and Bi's in Bi₂Se₃ by over half."], "caution": "Some of these results are doubtful; see the notes after them.", "structure": {"cell": {"a": 5.677, "b": 7.824, "c": 17.256}, "sites": [["Ca", "2a", 0, 0, 0], ["La", "4h", 0, 0.2255, 0.5], ["La", "8l", 0, 0.2577, 0.1768], ["In", "2d", 0.5, 0, 0.5], ["In", "4i", 0, 0, 0.3322], ["In", "4j", 0.5, 0, 0.1475]], "relaxed_in": "r²SCAN", "starting_structure": "a calculated one from the Alexandria database"}, "values": {"sites": {"Ca": {"Vzz_1e21_V_per_m2": 1.07, "asymmetry": 0.65, "isotope": "43Ca", "quadrupole_coupling_size_MHz": 1.05, "highest_NQR_line_MHz": 0.215}, "La1": {"Vzz_1e21_V_per_m2": -7.29, "asymmetry": 0.23, "isotope": "139La", "quadrupole_coupling_size_MHz": 36.3, "highest_NQR_line_MHz": 7.74}, "La2": {"Vzz_1e21_V_per_m2": 3.48, "asymmetry": 0.7, "isotope": "139La", "quadrupole_coupling_size_MHz": 17.3, "highest_NQR_line_MHz": 3.52}, "In1": {"Vzz_1e21_V_per_m2": 7.42, "asymmetry": 0.56, "Vzz_axis": "along c", "isotope": "115In", "quadrupole_coupling_size_MHz": 138, "highest_NQR_line_MHz": 22.5}, "In2": {"Vzz_1e21_V_per_m2": 3.03, "asymmetry": 0.02, "Vzz_axis": "along b", "isotope": "115In", "quadrupole_coupling_size_MHz": 56.5, "highest_NQR_line_MHz": 9.42}, "In3": {"Vzz_1e21_V_per_m2": 5.37, "asymmetry": 0.61, "Vzz_axis": "along b", "isotope": "115In", "quadrupole_coupling_size_MHz": 100, "highest_NQR_line_MHz": 16.2}}}, "ground_state": {"method": "r²SCAN", "program": "dft", "energy_above_hull_meV_per_atom": 61, "magnetic_order": "none"}, "notes_on_the_results": {"notes": ["By Löwdin's projections, In1's p orbital along the axis of Vzz holds 0.70 electrons, and the two across it 0.81 each on average; In2's p orbital along the axis of Vzz holds 0.71 electrons, and the two across it 0.75 each on average; In3's p orbital along the axis of Vzz holds 0.70 electrons, and the two across it 0.82 each on average. These counts move charge from anions to cations, so they compare only between sites with like neighbours, and to about 0.03 electron. In our tests an imbalance of under 0.2 electron followed the gradient poorly.", "At Ca, La1 and La2, a coarser mesh of k-points may change the gradient by up to a quarter, or by 0.04 × 10²¹ V/m² where it is small."]}, "run_times": {"this_property": ["r²SCAN single point with electric field gradients, 2 runs (12 atoms): 12 s (240 k-points) and 17 s (480 k-points) on 16 vCPUs (AMD EPYC).", "r²SCAN single point (12 atoms, 240 k-points): 18 s on 16 vCPUs (AMD EPYC).", "Together these used 13 vCPU-minutes."]}}